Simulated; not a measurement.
{"title": "On LaCl₃(10-10), one La atom takes 3 acnac in exchange for the surface's halide", "sort": "ligand exchange", "process": "A model of a step in thermal atomic layer etching. Materials and reagents are varied systematically, so this pair needn't be a known or workable etch.", "surface": "LaCl₃(10-10). The reacting atom is one of the top La atoms, chosen for its low coordination. It starts with 8 Cl as neighbours, of which no Cl is terminal.", "notation": "Each energy is that of its equation's right side less the left, so it's negative where energy is released. What isn't in square brackets is a gas. acnac is 4-iminopent-2-en-2-olate.", "series": [{"series": "On LaCl₃(10-10), one La atom takes 3 of an anionic ligand in exchange for the surface's halide", "what_changes": "the ligand", "here": "acnac"}, {"series": "On LaCl₃(10-10), one La atom takes one acnac after another", "what_changes": "their number", "here": 3}, {"series": "On chlorides, heavier halides and chlorinated surfaces, a metal atom takes as many acnac as its valence", "what_changes": "the surface", "here": "LaCl₃(10-10)"}], "method": {"slab": "The slab was cut from the crystal, at r²SCAN+rVV10's lattice, as a stoichiometric and nonpolar one whose ending the learned potential PET-MAD chose. Both its sides were relaxed in r²SCAN+rVV10 before its lowest atoms were held. For this record DFT relaxed all but the 24 held atoms of the slab's 96 (La₂₄Cl₇₂), in a periodic cell of 14.92 by 15.09 Å at 60° (1.96 nm²) that is 32.5 Å high.", "dft": "Plane-wave PAW DFT in our DFT code, with a cutoff of 570 eV (around which the plane waves fade out), the Γ point alone, Gaussian smearing of 0.02 eV and a dipole correction. Each gas is one molecule in a box, at the same cutoff. Structures were converged on r²SCAN+rVV10's own forces, to 0.03 eV/Å unless a doubt says otherwise, by our optimiser, in which a learned potential only chooses the next point. Each energy is then a single point with a search for lower electronic states, magnetic ones included. The values in HSE06-D3(BJ), rev-vdW-DF2, RPBE and ωB97M-V are such single points on r²SCAN+rVV10's structures, and not those methods' own minima or saddles. RPBE has no dispersion term, so can put a state that dispersion binds, as it does a large adsorbed molecule, far too high.", "search": "Each changed surface was searched with the potential PET-MAD-S 1.6, learned from r²SCAN without spin, with D3(BJ) added, in 432 to 528 relaxations from random starts, short hot dynamics, ligands placed anew and hops of anions. Only forms in which every ligand is whole and bonded to the reacting atom, and no other metal atom has moved by over 1.6 Å, were counted. Those counts include a deeper search, from new starts and with more moves of anions, for the surface with 2 acnac on its La atom and 2 Cl fewer, the surface with 3 acnac on its La atom and 3 Cl fewer and the surface without its La atom and 3 Cl. The vacancy was also searched without the limit on moves, which gained 0.1 eV at most. Molecules' shapes and spins were searched with the learned potential OrbMol-v2. DFT relaxed the lowest one or few of each, and its own lowest is given. A lower form may exist.", "crystal": "The bulk crystal is LaCl₃ in the space group P6_3/m, relaxed in r²SCAN+rVV10, with a 4×4×5 mesh of k-points."}, "known_errors": ["This sort missed our check against the temperatures at which chlorosilanes and TiCl₄ begin to etch fluoride powders, which tests only an order. Over 17 cases, the energy of an atom's whole removal from one flat face in r²SCAN+rVV10 put 28 of 38 like pairs (74%) in the measured order, where the mark was 75% and chance gives 50%. Those cases rest on seven slabs, and no other ligand or sort of surface was tested.", "A search with twice the effort and another seed led DFT to a form of one of the changed surfaces over 0.1 eV lower in 11 of 46 repeated cases (by up to 1.33 eV). Those repeats were made without any deeper search. On halides, slabs with 1.5 to 2.1 times the atoms changed 12 cases' energies by 0.076 eV on average (2.1% of their mean size), and by at most 0.22. VASP, on the same structures and where it found the same total moments, changed 26 cases' energies by 0.035 eV on average (1.3% of their mean size), and by at most 0.18. A finer k-mesh changed 24 cases' energies by 0.007 eV on average (0.2% of their mean size), and by at most 0.08.", "With two or more ligands on the atom, one search alone can miss a far lower form. ", "Molecules and crystals passed our check of the changes between like cases, against measured or tabulated enthalpies, which include the vibrations that these energies lack. r²SCAN+rVV10's mean errors, with their shares of the enthalpies' mean size, were 0.17 eV (5%) for 19 sublimations of halides, 0.10 eV (9%) for 13 gaseous dimers and adducts, 0.31 eV (33%) for 9 gas reactions that each exchange two to four F for Cl (half of it from InF₃ alone) and 0.33 eV (35%) for 4 reactions that form gaseous acetylacetonates. In the first two groups its values mostly lie above the enthalpies. On r²SCAN+rVV10's structures the four shares were 4, 8, 50 and 52% in HSE06-D3(BJ); 11, 10, 39 and 46% in rev-vdW-DF2; 43, 42, 41 and 53% in RPBE; 4, 5, 35 and 24% in ωB97M-V.", "Energies are electronic ones, extrapolated to no smearing, with no zero-point, thermal or entropy terms and no spin–orbit coupling. They hold for this slab and coverage, and the slab's size wasn't varied for this case.", "These are differences between minima. No barrier was calculated, nor any decomposition of the ligands, and each gas is the one written molecule, though some would condense or form larger ones."], "values": [{"quantity": "energy to take up the last ligand from its acid", "definition": "[the surface with 2 acnac on its La atom and 2 Cl fewer] + Hacnac → [the surface with 3 acnac on its La atom and 3 Cl fewer] + HCl", "eV": {"r²SCAN+rVV10": 0.69, "HSE06-D3(BJ)": 0.79, "rev-vdW-DF2": 0.67, "RPBE": 1.22, "ωB97M-V": 0.69}, "agreement": "The 4 methods with dispersion agree on the sign, and span 0.12 eV, or 17% of r²SCAN+rVV10's value. RPBE, without dispersion, has the same sign as r²SCAN+rVV10."}, {"quantity": "energy for the atom to leave with its ligands", "definition": "[the surface with 3 acnac on its La atom and 3 Cl fewer] → [the surface without its La atom and 3 Cl] + La(acnac)₃", "eV": {"r²SCAN+rVV10": 4.54, "HSE06-D3(BJ)": 4.62, "rev-vdW-DF2": 4.07, "RPBE": 0.41, "ωB97M-V": 5.04}, "agreement": "The 4 methods with dispersion agree on the sign, and span 0.97 eV, or 21% of r²SCAN+rVV10's value. RPBE, without dispersion, has the same sign as r²SCAN+rVV10."}, {"quantity": "energy for the atom to leave as its plain halide", "definition": "[the starting surface] → [the surface without its La atom and 3 Cl] + LaCl₃", "eV": {"r²SCAN+rVV10": 4.93, "HSE06-D3(BJ)": 5.1, "rev-vdW-DF2": 4.51, "RPBE": 2.21, "ωB97M-V": 5.44}, "agreement": "The 4 methods with dispersion agree on the sign, and span 0.93 eV, or 19% of r²SCAN+rVV10's value. RPBE, without dispersion, has the same sign as r²SCAN+rVV10."}, {"quantity": "energy of the whole removal from this site", "definition": "[the starting surface] + 3 Hacnac → [the surface without its La atom and 3 Cl] + La(acnac)₃ + 3 HCl", "eV": {"r²SCAN+rVV10": 5.29, "HSE06-D3(BJ)": 5.47, "rev-vdW-DF2": 4.84, "RPBE": 3.09, "ωB97M-V": 5.53}, "agreement": "The 4 methods with dispersion agree on the sign, and span 0.69 eV, or 13% of r²SCAN+rVV10's value. RPBE, without dispersion, has the same sign as r²SCAN+rVV10."}, {"quantity": "energy of the whole removal from the bulk crystal", "definition": "[one La atom's share of the bulk crystal] + 3 Hacnac → La(acnac)₃ + 3 HCl", "eV": {"r²SCAN+rVV10": 3.85, "HSE06-D3(BJ)": 4.02, "rev-vdW-DF2": 3.52, "RPBE": 2.37, "ωB97M-V": 3.89}, "agreement": "The 4 methods with dispersion agree on the sign, and span 0.50 eV, or 13% of r²SCAN+rVV10's value. RPBE, without dispersion, has the same sign as r²SCAN+rVV10."}], "notes": ["In the search for the surface with 3 acnac on its La atom and 3 Cl fewer, the learned potential met a form 0.50 eV below its own lowest, in which a ligand was no longer bonded to the reacting atom, and which DFT didn't calculate. That form was passed over, so the state may be metastable."], "states": {"about": "All of these are r²SCAN+rVV10's, unless a key names another method. An atom's number is its place in the cell, and a bonded neighbour is any atom within about 1.3 times the sum of the covalent radii. A slab's gap and edges are those of the whole thin slab at its k-points, surface states and underside included, so they aren't the material's own. Where a molecule has no bound empty level, its LUMO is a state of its box. The dipole is the whole cell's, and is positive where its positive end is on top. Numbers differ from state to state. Positions are those of the reacting atom, its ligands and their bonded neighbours, or of the atoms around a vacancy, with the vacuum along +z.", "each": [{"state": "the starting surface", "formula": "La₂₄Cl₇₂", "bonded_neighbours_Å": {"La22": "8 Cl at 2.87 to 3.00"}, "bonds_that_tie_it_to_the_surface_Å": {"La22": [2.87, 2.87, 2.89, 2.93, 2.95, 2.95, 3.0, 3.0]}, "bader_charges_e": {"La22": 2.14}, "gap_eV": {"r²SCAN+rVV10": 4.34, "HSE06-D3(BJ)": 5.71}, "band_edges_from_the_vacuum_eV": {"r²SCAN+rVV10": {"highest_filled": -8.01, "lowest_empty": -3.68}, "HSE06-D3(BJ)": {"highest_filled": -8.57, "lowest_empty": -2.87}}, "dipole_e_Å": -0.01, "positions_Å": "La22 11.19 1.09 16.20; Cl56 10.42 -1.09 14.37; Cl57 13.23 -1.09 16.48; Cl65 12.98 1.09 13.88; Cl75 10.42 3.28 14.37; Cl76 13.23 3.28 16.48; Cl77 8.31 1.09 15.90; Cl85 10.32 -1.09 17.85; Cl89 10.31 3.28 17.85"}, {"state": "the surface with 2 acnac on its La atom and 2 Cl fewer", "formula": "La₂₄C₁₀H₁₆N₂O₂Cl₇₀", "other_starts_relaxed_by_dft_lie_higher_by_eV": [0.01, 0.09, 0.23], "bonded_neighbours_Å": {"La22": "N101 2.46, O95 2.60, O110 2.74, Cl77 2.91, Cl56 2.99, Cl65 2.99, Cl57 2.99, Cl75 3.01, Cl76 3.04"}, "bonds_that_tie_it_to_the_surface_Å": {"La22": [2.91, 2.99, 2.99, 2.99, 3.01, 3.04]}, "ligands'_bonds_to_metal_atoms_Å": ["acnac: O95–La20 2.60, O95–La22 2.60, N101–La22 2.46", "acnac: O110–La14 2.46, O110–La22 2.74, N116–La14 2.47"], "rise_from_its_starting_place_Å": 0.08, "bader_charges_e": {"La22": 2.19, "O95": -1.28, "N101": -1.3, "O110": -1.28, "N116": -1.29, "sum over the ligands": -1.35}, "gap_eV": {"r²SCAN+rVV10": 3.16, "HSE06-D3(BJ)": 4.12}, "dipole_e_Å": 1.39}, {"state": "the surface with 3 acnac on its La atom and 3 Cl fewer", "formula": "La₂₄C₁₅H₂₄N₃O₃Cl₆₉", "other_starts_relaxed_by_dft_lie_higher_by_eV": [0.06, 0.09, 0.09], "bonded_neighbours_Å": {"La22": "O124 2.29, O94 2.63, O109 2.73, N130 2.50, Cl57 2.99, Cl86 3.00, Cl56 3.08, Cl74 3.10, Cl64 3.20"}, "bonds_that_tie_it_to_the_surface_Å": {"La22": [2.99, 3.0, 3.08, 3.1, 3.2]}, "ligands'_bonds_to_metal_atoms_Å": ["acnac: O94–La14 2.44, O94–La22 2.63, N100–La14 2.48", "acnac: O109–La20 2.46, O109–La22 2.73, N115–La20 2.45", "acnac: O124–La22 2.29, N130–La22 2.50"], "rise_from_its_starting_place_Å": 0.46, "bader_charges_e": {"La22": 2.21, "O94": -1.28, "N100": -1.29, "O109": -1.28, "N115": -1.29, "O124": -1.25, "N130": -1.28, "sum over the ligands": -1.99}, "gap_eV": {"r²SCAN+rVV10": 2.78, "HSE06-D3(BJ)": 3.63}, "band_edges_from_the_vacuum_eV": {"r²SCAN+rVV10": {"highest_filled": -5.01, "lowest_empty": -2.23}, "HSE06-D3(BJ)": {"highest_filled": -5.39, "lowest_empty": -1.77}}, "dipole_e_Å": 1.57, "positions_Å": "La14 11.22 -3.26 16.35; La20 11.14 5.55 16.36; La22 11.14 0.98 16.67; Cl56 10.44 -1.07 14.48; Cl57 13.28 -1.10 16.45; Cl64 13.01 1.29 14.09; Cl74 10.34 3.26 14.72; Cl86 8.23 1.03 15.94; O94 10.34 -1.35 17.59; C95 9.78 -1.69 18.73; C96 8.38 -1.21 18.95; C97 10.39 -2.46 19.70; C98 11.71 -3.02 19.67; C99 12.28 -3.44 20.98; N100 12.36 -3.20 18.56; H101 7.71 -1.86 18.38; H102 8.09 -1.26 20.00; H103 8.25 -0.20 18.57; H104 9.84 -2.60 20.62; H105 11.76 -4.34 21.32; H106 13.35 -3.68 20.90; H107 12.14 -2.68 21.75; H108 13.30 -3.56 18.69; O109 12.21 3.45 17.10; C110 12.82 3.77 18.21; C111 14.20 3.24 18.39; C112 12.27 4.58 19.19; C113 10.89 4.92 19.38; C114 10.51 5.39 20.75; N115 10.02 4.84 18.42; H116 14.86 3.62 17.62; H117 14.62 3.50 19.36; H118 14.18 2.15 18.29; H119 12.92 4.80 20.03; H120 9.43 5.54 20.83; H121 10.84 4.68 21.51; H122 11.01 6.34 20.95; H123 9.08 5.11 18.70; O124 12.22 0.81 18.68; C125 12.04 0.80 19.95; C126 13.19 0.29 20.76; C127 10.88 1.25 20.55; C128 9.78 1.78 19.84; C129 8.61 2.28 20.65; N130 9.71 1.81 18.53; H131 12.97 0.24 21.82; H132 13.46 -0.71 20.39; H133 14.07 0.92 20.59; H134 10.82 1.23 21.63; H135 8.90 2.62 21.64; H136 8.08 3.08 20.13; H137 7.89 1.46 20.78; H138 8.84 2.26 18.23"}, {"state": "Hacnac", "formula": "C₅H₉NO", "bonded_neighbours_Å": {"H1": "N8 1.02"}, "bader_charges_e": {"H1": 0.51, "O2": -1.21, "N8": -1.28}}, {"state": "HCl", "formula": "HCl", "bonded_neighbours_Å": {"H1": "Cl2 1.28"}, "bader_charges_e": {"H1": 0.29, "Cl2": -0.29}}, {"state": "the surface without its La atom and 3 Cl", "formula": "La₂₃Cl₆₉", "other_starts_relaxed_by_dft_lie_higher_by_eV": [0.01, 0.19, 0.56], "bonded_neighbours_Å": {"Cl55": "La13 2.77, La14 2.88", "Cl73": "La21 2.77, La20 2.88", "Cl63": "La17 2.80, La16 2.80", "Cl85": "La20 2.76, La16 2.98", "Cl81": "La14 2.76, La17 2.98", "La14": "Cl81 2.76, Cl54 2.85, Cl55 2.88, Cl59 2.89, Cl82 2.90, Cl56 2.90, Cl76 2.94", "La20": "Cl85 2.76, Cl61 2.85, Cl73 2.88, Cl84 2.89, Cl68 2.89, Cl70 2.90, Cl69 2.93", "La16": "9 Cl at 2.80 to 3.09"}, "gap_eV": {"r²SCAN+rVV10": 4.16, "HSE06-D3(BJ)": 5.48}, "dipole_e_Å": 0.16, "positions_Å": "La14 18.58 9.74 15.98; La16 22.20 16.32 14.21; La20 18.58 18.67 15.98; Cl55 17.50 12.23 15.02; Cl63 20.38 14.20 14.05; Cl73 17.50 16.18 15.02; Cl81 20.50 11.62 16.61; Cl85 20.50 16.79 16.61"}, {"state": "La(acnac)₃", "formula": "LaC₁₅H₂₄N₃O₃", "bonded_neighbours_Å": {"La1": "O32 2.35, O17 2.35, O2 2.35, N23 2.57, N8 2.57, N38 2.57"}, "bader_charges_e": {"La1": 2.23, "O2": -1.28, "N8": -1.27, "O17": -1.28, "N23": -1.27, "O32": -1.28, "N38": -1.28}, "homo_lumo_gap_eV": {"r²SCAN+rVV10": 3.54, "HSE06-D3(BJ)": 4.35}, "positions_Å": "La1 11.48 11.12 10.72; O2 12.83 10.41 12.51; C3 13.79 9.60 12.80; C4 14.35 9.73 14.19; C5 14.30 8.65 11.93; C6 13.85 8.41 10.60; C7 14.49 7.25 9.90; N8 12.92 9.12 10.00; H9 14.73 10.74 14.33; H10 15.14 9.01 14.38; H11 13.55 9.59 14.91; H12 15.09 8.02 12.29; H13 14.21 6.31 10.38; H14 14.19 7.20 8.85; H15 15.58 7.32 9.95; H16 12.74 8.75 9.07; O17 9.32 10.29 11.13; C18 8.34 9.70 10.55; C19 7.21 9.27 11.45; C20 8.26 9.47 9.18; C21 9.23 9.85 8.22; C22 8.86 9.57 6.78; N23 10.38 10.41 8.51; H24 7.60 8.58 12.20; H25 6.83 10.14 11.98; H26 6.40 8.79 10.90; H27 7.37 8.98 8.81; H28 7.98 10.15 6.50; H29 9.68 9.82 6.11; H30 8.61 8.51 6.65; H31 10.89 10.63 7.66; O32 11.35 13.46 10.83; C33 11.74 14.52 10.22; C34 11.16 15.81 10.73; C35 12.63 14.54 9.16; C36 13.27 13.40 8.60; C37 14.28 13.70 7.52; N38 13.04 12.17 8.97; H39 11.53 16.68 10.19; H40 10.07 15.78 10.66; H41 11.40 15.92 11.79; H42 12.89 15.50 8.75; H43 13.82 14.28 6.72; H44 15.10 14.29 7.92; H45 14.69 12.78 7.09; H46 13.63 11.52 8.45"}, {"state": "LaCl₃", "formula": "LaCl₃", "bonded_neighbours_Å": {"La1": "Cl3 2.58, Cl4 2.58, Cl2 2.58"}, "bader_charges_e": {"La1": 2.07, "Cl4": -0.69}}]}, "run_times": ["r²SCAN+rVV10 relaxation in our DFT code, with the learned potential PET-MAD choosing the steps, 17 runs (92 to 138 atoms): 38 to 332 s each on 16 vCPUs (AMD EPYC, Intel Xeon).", "r²SCAN+rVV10 single point in our DFT code, with a search for lower electronic states, 17 runs (92 to 138 atoms): 76 to 464 s each on 16 vCPUs (AMD EPYC, AMD EPYC 9755, Intel Xeon).", "search for low forms with the learned potential PET-MAD and D3(BJ), 9 runs (92 to 138 atoms): 737 to 5,385 s each on 16 vCPUs (AMD EPYC, Intel Xeon).", "search for low forms with the learned potential PET-MAD and D3(BJ) (96 atoms): 1,406 s on 32 vCPUs (AMD EPYC).", "rev-vdW-DF2 single point in our DFT code, with a search for lower electronic states, 5 runs (92 to 138 atoms): 58 to 189 s each on 16 vCPUs (AMD EPYC, AMD EPYC 9755).", "RPBE single point in our DFT code, with a search for lower electronic states, 5 runs (92 to 138 atoms): 40 to 119 s each on 16 vCPUs (AMD EPYC, Intel Xeon).", "HSE06-D3(BJ) single point in our DFT code, with a search for lower electronic states, 3 runs (92 to 96 atoms): 18 to 22 s each on one H200.", "ωB97M-V single point in our DFT code, with a search for lower electronic states, 3 runs (96 to 138 atoms): 46 to 71 s each on one H100.", "HSE06-D3(BJ) single point in our DFT code, with a search for lower electronic states, 2 runs (124 to 138 atoms): 25 to 26 s each on one H100.", "search for a molecule's low forms with the learned potential OrbMol-v2, 4 runs (2 to 46 atoms): 9 to 226 s each on 8 vCPUs (AMD EPYC, Intel Xeon).", "r²SCAN+rVV10 relaxation of a molecule in our DFT code, with the learned potential OrbMol-v2 choosing the steps, 4 runs (2 to 46 atoms): 13 to 113 s each on 16 vCPUs (AMD EPYC, Intel Xeon).", "r²SCAN+rVV10 single point of a molecule in our DFT code, with a search for lower electronic states, 3 runs (2 to 16 atoms): 37 to 53 s each on 8 vCPUs (AMD EPYC).", "rev-vdW-DF2 single point of a molecule in our DFT code, with a search for lower electronic states, 3 runs (2 to 16 atoms): 21 to 33 s each on 8 vCPUs (AMD EPYC).", "RPBE single point of a molecule in our DFT code, with a search for lower electronic states, 3 runs (2 to 16 atoms): 9 to 18 s each on 8 vCPUs (AMD EPYC).", "HSE06-D3(BJ) single point of a molecule in our DFT code, with a search for lower electronic states (16 atoms): 19 s on one H200.", "ωB97M-V single point of a molecule in our DFT code, with a search for lower electronic states (16 atoms): 20 s on one H200.", "HSE06-D3(BJ) single point of a molecule in our DFT code, with a search for lower electronic states, 2 runs (2 to 4 atoms): 17 to 31 s each on 8 vCPUs (AMD EPYC).", "ωB97M-V single point of a molecule in our DFT code, with a search for lower electronic states, 2 runs (2 to 4 atoms): 60 to 78 s each on 8 vCPUs (AMD EPYC).", "ωB97M-V single point in our DFT code, with a search for lower electronic states, 2 runs (92 atoms): 45 to 48 s each on one H200.", "r²SCAN+rVV10 single point of a molecule in our DFT code, with a search for lower electronic states (46 atoms): 133 s on 16 vCPUs (AMD EPYC).", "rev-vdW-DF2 single point of a molecule in our DFT code, with a search for lower electronic states (46 atoms): 100 s on 16 vCPUs (AMD EPYC 9755).", "RPBE single point of a molecule in our DFT code, with a search for lower electronic states (46 atoms): 100 s on 16 vCPUs (Intel Xeon).", "HSE06-D3(BJ) single point of a molecule in our DFT code, with a search for lower electronic states (46 atoms): 16 s on one H100.", "ωB97M-V single point of a molecule in our DFT code, with a search for lower electronic states (46 atoms): 53 s on one H100.", "r²SCAN+rVV10 single point of the bulk crystal in our DFT code, with a search for lower electronic states (8 atoms): 7 s on 16 vCPUs (AMD EPYC).", "rev-vdW-DF2 single point of the bulk crystal in our DFT code, with a search for lower electronic states (8 atoms): 5 s on 16 vCPUs (AMD EPYC).", "RPBE single point of the bulk crystal in our DFT code, with a search for lower electronic states (8 atoms): 5 s on 16 vCPUs (AMD EPYC).", "HSE06-D3(BJ) single point of the bulk crystal in our DFT code, with a search for lower electronic states (8 atoms): 97 s on 16 vCPUs (AMD EPYC).", "ωB97M-V single point of the bulk crystal in our DFT code, with a search for lower electronic states (8 atoms): 18 s on one H200."]}